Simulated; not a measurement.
{"formula": "Eu3Sb4S9", "space_group": "Pnma", "property": "relaxed structure and ground state", "method": {"name": "PBEsol", "program": "dft", "in_general": "The crystal is relaxed with density functional theory in a plane-wave PAW code, using PBEsol, a GGA functional, with spin. DFT starts from a learned potential's guess (PET-MAD or PET-OMat) where that lies near the starting structure, and from the starting structure too where the guess goes far. A few collinear magnetic orders are tried wherever a moment survives, and the relaxation keeps the starting symmetry unless such an order lowers it. All this is at 0 K, for perfectly ordered crystals, without zero-point energy, spin–orbit coupling, a Hubbard U or long-range dispersion forces.", "caveats": ["PBEsol puts Eu's filled 4f levels too high, which narrows the gap of a compound of divalent Eu or closes it, and its volume can be 10% too small.", "The ground state's runs didn't search the filling of the open d or f shell, so a state of lower energy, perhaps with a gap, may have been missed."]}, "notes": ["PBEsol puts Eu's filled 4f levels too high, which narrows the gap of a compound of divalent Eu or closes it, and its volume can be 10% too small."], "caution": "Some of these results are doubtful; see the notes after them.", "structure": {"cell": {"a": 15.964, "b": 3.972, "c": 23.288}, "sites": [["Eu", "4c", 0.055, 0.25, 0.2319], ["Eu", "4c", 0.1251, 0.25, 0.0557], ["Eu", "4c", 0.3252, 0.25, 0.1761], ["Sb", "4c", 0.0925, 0.25, 0.8969], ["Sb", "4c", 0.1599, 0.25, 0.5049], ["Sb", "4c", 0.2545, 0.25, 0.8235], ["Sb", "4c", 0.4684, 0.25, 0.894], ["S", "4c", 0.0413, 0.25, 0.6999], ["S", "4c", 0.1348, 0.25, 0.3462], ["S", "4c", 0.2473, 0.25, 0.5925], ["S", "4c", 0.2549, 0.25, 0.9653], ["S", "4c", 0.2986, 0.25, 0.7225], ["S", "4c", 0.3652, 0.25, 0.3034], ["S", "4c", 0.4354, 0.25, 0.0707], ["S", "4c", 0.44, 0.25, 0.4669], ["S", "4c", 0.4458, 0.25, 0.6369]], "relaxed_in": "PBEsol", "starting_structure": "a measured one from the Crystallography Open Database", "before_relaxation": {"space_group": "Pnma", "cell": {"a": 16.495, "b": 4.031, "c": 23.843}, "sites": [["Eu", "4c", 0.057, 0.25, 0.2335], ["Eu", "4c", 0.1222, 0.25, 0.0543], ["Eu", "4c", 0.3259, 0.25, 0.1731], ["Sb", "4c", 0.0879, 0.25, 0.8936], ["Sb", "4c", 0.1681, 0.25, 0.5052], ["Sb", "4c", 0.2542, 0.25, 0.8208], ["Sb", "4c", 0.4714, 0.25, 0.894], ["S", "4c", 0.0394, 0.25, 0.6956], ["S", "4c", 0.1372, 0.25, 0.3486], ["S", "4c", 0.2498, 0.25, 0.59], ["S", "4c", 0.2533, 0.25, 0.9647], ["S", "4c", 0.2971, 0.25, 0.7237], ["S", "4c", 0.3653, 0.25, 0.3006], ["S", "4c", 0.4369, 0.25, 0.0672], ["S", "4c", 0.4384, 0.25, 0.4635], ["S", "4c", 0.4481, 0.25, 0.6381]]}}, "values": {"volume_Å3_per_atom": 23.07, "density_g_per_cm3": 5.54, "formation_energy_eV_per_atom": -1.038, "band_gap_eV": 0.0, "magnetic_order": "ferromagnetic", "net_spin_moment_μB_per_formula_unit": 20.6, "largest_atomic_spin_moment_μB": 6.69}, "measured": ["Measured at an unlisted temperature: a = 16.495 Å, b = 4.031 Å and c = 23.843 Å (Lemoine et al., Acta Crystallographica B 37, 1281, 1981; COD 2107038). The relaxed volume is 6.9% smaller. In the measured cell, the relaxed fractional coordinates put every atom within 0.14 Å of its measured place."], "notes_on_the_results": {"notes": ["Relaxed Eu₃Sb₄S₉: space group Pnma, 64 atoms in the primitive cell, 23.07 Å³ per atom, 5.54 g/cm³", "Neighbours: Eu1, Eu2 and Eu3 have 8 S at 2.95 to 3.14 Å. Sb1 has 6 S (3 at 2.47 to 2.62 and 3 at 3.02 to 3.04 Å) and 1 Sb at 3.10 Å. Sb2 has 5 S (1 at 2.47, 2 at 2.58 and 2 at 2.93 Å). Sb3 has 6 S (5 at 2.45 to 2.80 and 1 at 3.30 Å) and 1 Sb at 3.10 Å. Sb4 has 5 S (1 at 2.48, 2 at 2.64 and 2 at 2.81 Å) [SbS₅ square pyramid]. S1, S3, S5 and S9 have 1 Sb at 2.45 to 2.48 Å and 4 Eu at 2.97 to 3.08 Å. S2 has 4 Sb (2 at 2.71 and 2 at 2.81 Å) and 1 Eu at 2.95 Å. S4 has 4 Sb (2 at 2.58, 1 at 3.04 and 1 at 3.30 Å, the nearest two 101° apart) and 1 Eu at 2.95 Å. S6 has 4 Sb (2 at 2.80 and 2 at 3.02 Å) and 2 Eu at 3.03 and 3.14 Å. S7 has 4 Sb (2 at 2.64 and 2 at 2.93 Å) and 1 Eu at 3.02 Å. S8 has 2 Sb at 2.62 Å (98° apart) and 3 Eu (1 at 3.00 and 2 at 3.05 Å). The shortest Eu–Sb distance is 3.74 Å and Eu–Eu 3.97 Å.", "DFT ends in this structure both from the starting structure and from a learned potential's guess.", "Formation energy: −1.038 eV per atom, from bcc Eu (space group Im-3m, antiferromagnetic in PBEsol), rhombohedral Sb (space group R-3m) and orthorhombic S₈ (space group Fddd).", "Magnetism: undecided, since the lowest states are too close to rank with confidence. One has opposed spins and no net moment, and the results here are for another, which is ferromagnetic, with a net moment of 20.60 μB per formula unit (μ₀M = 0.650 T). The pairs that S bridges at over 140° are Eu–S–Eu at 5.82 Å (153 to 157°) and 6.01 Å (162°). The moments within atomic spheres, whose radii are about 0.4 of each atom's shortest bond and so grow with it, are Eu1 6.68, Eu2 6.69, Eu3 6.67, S1 −0.04, S3 −0.03, S9 −0.03 μB.", "This is the lowest state found from 54 collinear starts. On the structure relaxed from parallel spins, rougher runs with fewer k-points give the states these energies in meV per Eu, by the share of pairs that are opposed: parallel, 0; none of Eu1–Eu1 at 3.97 Å, none of Eu1–Eu3 at 4.25 Å, none of Eu2–Eu3 at 4.25 Å, all of Eu2–Eu2 at 5.16 Å, none of Eu1–Eu3 at 5.82 Å, none of Eu2–Eu3 at 5.82 Å and none of Eu1–Eu2 at 5.82 Å, +1.5; none of Eu1–Eu1 at 3.97 Å, half of Eu1–Eu3 at 4.25 Å, none of Eu2–Eu3 at 4.25 Å, half of Eu2–Eu2 at 5.16 Å, half of Eu1–Eu3 at 5.82 Å, none of Eu2–Eu3 at 5.82 Å and none of Eu1–Eu2 at 5.82 Å, +2.6; all of Eu1–Eu1 at 3.97 Å, none of Eu1–Eu3 at 4.25 Å, none of Eu2–Eu3 at 4.25 Å, half of Eu2–Eu2 at 5.16 Å, all of Eu1–Eu3 at 5.82 Å, all of Eu2–Eu3 at 5.82 Å and all of Eu1–Eu2 at 5.82 Å, +12.8. With the full k-points, and relaxed only where that promised a gain, the best other state lies 1.4 meV per Eu higher. The list leaves out further states, from +3.4 up.", "Band gap (PBEsol): none, as the valence and conduction bands overlap, by at least 0.42 eV. The density of states at the Fermi level, averaged over about 0.1 eV, is 0.79 per eV per atom. Its spin polarisation is 89%, in favour of the majority spin. But PBEsol puts europium's filled 4f states too high, which often closes a gap, and makes what is said of the two spins unreliable. The electrons here nearly fill whole bands, so the real crystal may well be a semiconductor."], "on_the_method": {"caveats": ["The density of states at the Fermi level, averaged over about 0.1 eV, is 0.79 per eV per atom. Its spin polarisation is 89%, in favour of the majority spin. But PBEsol puts europium's filled 4f states too high, which often closes a gap, and makes what is said of the two spins unreliable."]}}, "run_times": {"this_calculation": ["The learned potential PET-OMat, first guess at the structure, which DFT may not use (64 atoms): 12 s on 4 vCPUs (AMD EPYC).", "PBEsol single point, 61 runs (spin-polarised): from 34 s (64 atoms, 8 k-points) to 7.5 min (64 atoms, 84 k-points) on 16 vCPUs, summing to 2.1 h.", "PBEsol relaxation, 2 runs (64 atoms, spin-polarised): 3.5 min (10 k-points, 6 steps) and 5.4 min (28 k-points, 8 steps) on 16 vCPUs.", "PBEsol single point with band energies (64 atoms, 84 k-points, bands at 54 k-points, spin-polarised): 3.5 min on 16 vCPUs (AMD EPYC).", "Together these used 36 vCPU-hours."]}}